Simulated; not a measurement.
{"formula": "Ti6FeP2", "space_group": "P-62m", "property": "orbital make-up of the electronic states", "method": {"name": "r²SCAN, with Löwdin's projections of the states", "program": "our DFT code", "known_error": "In our tests on 61 crystals, our DFT code and VASP agreed within 0.05 eV on a centre and 1 point on a share nine times in ten, but another choice of orbitals often changes a share by 10 to 60% of itself, and typically moves a centre by 0.1 eV, or by 0.3 for an early metal's d and 0.7 for a metal's p."}, "notes": ["Our DFT code projects the states on free atoms' orbitals, made orthogonal by Löwdin's method, and our own script averages over energy, so counts and shares are approximate.", "A shell's centre is the mean energy of the middle 80% of its filled states, over all its element's atoms, and its marks are the means around their 10% and 90% points. Its count includes its share of the bonds, so a formally empty shell has one too.", "Energies are from the Fermi level, and states are counted down to −12 eV, or −17 for Ti 3d and P 3p. A shell may have gaps between its marks, so its centre is a mean and needn't be a level. Weight in a distant band can pull a mark far out, and the centre too.", "Densities of states are of both spins, and are converged to about 5%, except beside narrow peaks and in dips. Those at the Fermi level are averaged over about 0.1 eV, so beside a steep edge they take in its tail.", "The rest of the states lies in shells that aren't named, such as most elements' outer s, or in no orbital, as between the atoms. Most metals' empty p shells aren't projected on, so their neighbours' counts and shares take in part of that weight.", "The remaining notes are on the crystal's structure and ground state.", "r²SCAN puts the magnetic metals Cr, Fe and Co too low in energy beside many of their compounds, so one that has been made can seem unstable, most of all where that element is among its competing phases.", "r²SCAN can give a metal moments that are too large, or that the real one lacks, and can choose the wrong order."], "caution": "The crystal's structure or ground state is in some doubt; see the notes after the results.", "structure": {"cell": {"a": 6.826, "c": 3.277}, "sites": [["Ti", "3f", 0.4147, 0, 0], ["Ti", "3g", 0.7467, 0, 0.5], ["Fe", "1a", 0, 0, 0], ["P", "2d", "1/3", "2/3", 0.5]], "relaxed_in": "r²SCAN", "starting_structure": "a calculated one from the Alexandria database"}, "values": {"filled_shells": {"Ti 3d": {"electrons_per_atom": 3.0, "centre_eV": -1.65, "lower_mark_eV": -4.4, "upper_mark_eV": -0.3}, "Fe 3d": {"electrons_per_atom": 6.9, "centre_eV": -2.0, "lower_mark_eV": -2.8, "upper_mark_eV": -0.6}, "P 3p": {"electrons_per_atom": 3.9, "centre_eV": -4.18, "lower_mark_eV": -5.7, "upper_mark_eV": -1.9}}, "states_at_the_fermi_level_per_eV_per_atom": 0.66, "mean_states_per_eV_per_atom_in_ranges_from_the_fermi_level": {"−1.5 to 0 eV": 0.97, "−0.3 to 0 eV": 0.95, "0 to 0.3 eV": 0.75, "0 to 1.5 eV": 0.76}, "shares_at_the_fermi_level_percent": {"Ti 3d": 71, "Fe 3d": 17, "P 3p": 1, "the rest": 11}, "states_at_the_fermi_level_per_eV_per_atom_of_its_element": {"Ti 3d": 0.7, "Fe 3d": 1.01, "P 3p": 0.043}}, "ground_state": {"method": "r²SCAN", "program": "our DFT code", "energy_above_hull_meV_per_atom": 84, "magnetic_order": "antiferromagnetic", "kind_of_order_is_decided_in_this_method": false}, "notes_on_the_results": {"notes": ["Within 1.5 eV of the Fermi level the density of states, per eV and atom and averaged over about 0.1 eV, is highest (1.20) at −0.95 eV. It stays above half of that from −1.48 to +0.58 eV. Within 1.5 eV of the Fermi level it is lowest (0.50) at +0.70 eV.", "The remaining notes are on the crystal's structure and ground state.", "The magnetic order is undecided, since the lowest states are too close to rank with confidence."]}, "run_times": {"this_property": ["Our DFT code, r²SCAN single point with density of states (18 atoms, 6×6×6 k-mesh, 12×12×12 k-mesh for the density of states, spin-polarised): 2.5 min on 16 vCPUs (AMD EPYC)."]}}